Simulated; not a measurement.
{"formula": "MoCrGaC", "space_group": "P6_3mc", "property": "Bader charges", "method": {"name": "r²SCAN, with Bader's analysis of the density", "program": "our DFT code", "known_error": "In our tests on over 100 crystals, our DFT code's and VASP's mean charges of an element differed by 0.01 e in the median, and by about 0.3 e at most, in perchlorates, where our DFT code's match a calculation with all the electrons."}, "notes": ["A Bader charge is not an oxidation state: in a salt it's usually smaller, and in an alloy it also counts how the atoms share the space.", "Our own script averages the atoms' charges, and gives any maximum of the density on a bond between two like atoms of a non-metal or metalloid to those atoms.", "Electrons between the atoms, as in an electride, count as an atom's unless the density has a maximum there.", "The remaining notes are on the crystal's structure and ground state.", "r²SCAN puts the magnetic metals Cr, Fe and Co too low in energy beside many of their compounds, so one that has been made can seem unstable, most of all where that element is among its competing phases.", "r²SCAN can give a metal moments that are too large, or that the real one lacks, and can choose the wrong order."], "structure": {"cell": {"a": 3.004, "c": 12.967}, "sites": [["Mo", "2b", "1/3", "2/3", 0], ["Cr", "2b", "1/3", "2/3", 0.3278], ["Ga", "2b", "1/3", "2/3", 0.6651], ["C", "2a", 0, 0, 0.4046]], "relaxed_in": "r²SCAN", "starting_structure": "a calculated one from the Open Quantum Materials Database"}, "values": {"mean_charges_e": {"Mo": 0.83, "Cr": 1.05, "Ga": -0.34, "C": -1.53}, "mean_basin_volumes_Å3": {"Mo": 13.9, "Cr": 9.8, "Ga": 17.2, "C": 9.7}}, "ground_state": {"method": "r²SCAN", "program": "our DFT code", "energy_above_hull_meV_per_atom": 3, "magnetic_order": "antiferromagnetic"}, "run_times": {"this_property": ["Our DFT code, r²SCAN single point with Bader charges (8 atoms, 1,024 k-points, spin-polarised): 23 s on 16 vCPUs (Intel Xeon)."]}}